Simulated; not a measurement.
{"formula": "Ca4Fe9O17", "space_group": "C2", "property": "surface energy and work function", "of": {"face": "(1 1 0)", "terminations": ["2 O, with 2 Fe at 0.75 Å beneath it as cut", "O, with Ca at 0.19 Å, FeO at 0.38 Å, Ca at 0.61 Å, O at 0.78 Å and O at 0.89 Å beneath it as cut"]}, "method": {"name": "r²SCAN on a slab", "program": "dft", "known_error": "In our r²SCAN tests on four faces of Fe and Ni, work functions were 0.25 to 1.0 eV too low, and Fe's mean surface energy matched measurement; other magnets' are untested."}, "notes": ["The slab was started in the crystal's magnetic order, and no other was tried at the face.", "The surface stress is rough: in our test on one face of a metal, it went from 0.8 to 1.9 N/m with the mesh and the thickness.", "The moments are sizes, for each element's outermost atoms, however deep those lie. Each is within a sphere whose radius is about 0.4 of its atom's shortest bond, so a change in that bond at the face changes the value by that alone.", "The cut parts a slightly buckled plane of atoms, and a face that ends in the whole plane can have very different values.", "The cut breaks 10.4 Fe–O (1.86 to 2.06 Å) and 8.9 Ca–O (2.26 to 2.43 Å) bonds per nm², for the two new faces together.", "The slab's two sides differ, so its energy and stress are their means, and any pair of numbers is in the order of the terminations.", "The slab's atoms weren't shaken in DFT, so any distortion that orders the orbitals at the face may have been missed. In our tests with a U on six faces whose ions have a choice of orbitals, shaking lowered two surface energies, by 12 and 23%.", "The slab is bare and stoichiometric. A learned potential (PET-OMat) chose its cut and starting positions, from which r²SCAN relaxed it, with its middle held. A reconstruction may have been missed, and no other thickness was tried.", "The remaining notes are on the crystal's structure and ground state.", "A non-collinear magnetic order, of which none was calculated, may be lower.", "Without a U, r²SCAN can turn an insulating oxide or halide with moments into a metal.", "r²SCAN can give a metal moments that are too large, or that the real one lacks, and can choose the wrong order."], "caution": "Some of these results are doubtful; see the notes after them.", "values": {"mean_surface_energy_J_per_m2": 1.2, "work_function_eV": [4.74, 2.93], "mean_tensile_surface_stress_averaged_over_directions_N_per_m": 0.9, "outer_atoms_move_out_from_slab_middle_A": [{"O": -0.14}, {"O": -0.03}], "moment_within_spheres_of_topmost_atoms_μB": [{"O": 0.34, "Fe": 3.62}, {"O": 0.23, "Fe": 3.47}], "their_moment_within_spheres_in_the_crystal_μB": [{"O": 0.33, "Fe": 3.81}, {"O": 0.06, "Fe": 3.66}]}, "structure": {"cell": {"a": 10.365, "b": 5.972, "c": 11.395, "beta": 98.68}, "sites": [["Ca", "4c", 0.0409, 0.0004, 0.7531], ["Ca", "4c", 0.207, 0.5, 0.7453], ["Fe", "2a", 0, 0.247, 0], ["Fe", "2a", 0, 0.7517, 0], ["Fe", "2b", 0, 0.6636, 0.5], ["Fe", "4c", 0.1287, 0.4993, 0.2701], ["Fe", "4c", 0.1675, 0.1677, 0.5003], ["Fe", "4c", 0.2485, 0.0045, 0.9915], ["O", "2b", 0, 0.994, 0.5], ["O", "4c", 0.0067, 0.6538, 0.6742], ["O", "4c", 0.0992, 0.5015, 0.1026], ["O", "4c", 0.1005, 0.9948, 0.0982], ["O", "4c", 0.1346, 0.2094, 0.3296], ["O", "4c", 0.1461, 0.2569, 0.9017], ["O", "4c", 0.1533, 0.7508, 0.9028], ["O", "4c", 0.1669, 0.5031, 0.5226], ["O", "4c", 0.2141, 0.1371, 0.671]], "relaxed_in": "r²SCAN", "starting_structure": "a calculated one from the Materials Project", "slab": {"atoms": 60, "thickness_A": 10.3, "surface_cell": {"a": 5.98, "b": 11.39, "gamma": 97.5}}}, "ground_state": {"method": "r²SCAN", "program": "dft", "energy_above_hull_meV_per_atom": 15, "magnetic_order": "ferrimagnetic", "kind_of_order_is_decided_in_this_method": false}, "notes_on_the_results": {"notes": ["In r²SCAN+U (U = 2.5 eV on Fe) the crystal has a gap of 0.34 eV. Here it's relaxed and cut without the U, which our slabs keep only for closed shells, or for magnets with a clear gap. The slab's d or f electrons may still have settled in other orbitals than the crystal's, which isn't checked directly.", "Another cut of this face gives 1.16 J/m², as the mean of its two sides.", "The remaining notes are on the crystal's structure and ground state.", "The magnetic order is undecided, since the lowest states are too close to rank with confidence.", "The ground state's Fermi level lies about 0.3 eV above a gap of about 0.7 eV, with 1 electron between them for every 30 atoms."]}, "run_times": {"this_property": ["The learned potential PET-OMat, first guess at the structure, which DFT may not use (30 atoms): 11 s on 4 vCPUs (AMD EPYC).", "The learned potential PET-OMat, screening and relaxations of candidate slabs, 5 runs: from 72 s (at most 96 atoms, 1 face) to 5.3 min (at most 96 atoms, 11 faces) on 16 vCPUs (AMD EPYC), summing to 13 min.", "r²SCAN relaxation in a fixed cell, 5 runs (spin-polarised, cell with vacuum): from 4.0 min (60 atoms, 28 k-points, 6 steps) to 11 min (60 atoms, 28 k-points, 7 steps) on 16 vCPUs, summing to 37 min.", "r²SCAN single point, 8 runs (spin-polarised): from 3.6 min (30 atoms, 100 k-points, cell with vacuum) to 13 min (60 atoms, 50 k-points, cell with vacuum) on 16 vCPUs, summing to 58 min.", "Together these used 29 vCPU-hours.", "These runs were for 5 cuts of its faces together."]}}